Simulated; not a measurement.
{"series": "Loss of C2H4 from MF3(C2H4) as a neutral molecule, in the gas", "what_changes": "the central atom, M", "about": "These values are gathered from the members' own records, and the series may have further members that aren't given here. A pair of members is compared in the methods that have both. The methods disagree on it if two put it in opposite orders, each by more than any stated margin, and it's otherwise too close to tell if one is within that margin. Signs are counted likewise. A percentage is null where the mean size is within the margin. Agreement between methods doesn't show that they're right.", "quantities": [{"quantity": "the reaction's enthalpy at 298 K, in kJ/mol", "methods_and_checks": ["Single points, in Gaussian bases, on PBE0-D3(BJ) structures, with shared vibrational and spin–orbit terms. CCSD(T) is in a triple-zeta basis, with MP2's correction to quadruple zeta. A member may never have been made. The check that follows covers only the members that are marked as within it. On 25 measured binding enthalpies of neutral ligands (mostly CO on transition metals, and amines and ethers on group 13), ωB97M-V is off by a mean of 13 kJ/mol (12%), and misses the marks that were set beforehand."], "members": [{"member": "BF3(C2H4)", "note": "It's within the check. In the lowest form found, C2H4 is only loosely held, over 1.3 times the sum of the covalent radii from the centre.", "ωB97M-V": 11.1, "PBE0-D3(BJ)": 10.0, "r²SCAN-D4": 12.5, "ωB97M(2)": 9.5, "CCSD(T)": 9.1}, {"member": "AlF3(C2H4)", "note": "It's within the check.", "ωB97M-V": 69.7, "PBE0-D3(BJ)": 71.0, "r²SCAN-D4": 73.6, "ωB97M(2)": 66.4, "CCSD(T)": 62.4}, {"member": "GaF3(C2H4)", "note": "It's within the check.", "ωB97M-V": 67.9, "PBE0-D3(BJ)": 67.6, "r²SCAN-D4": 73.1, "ωB97M(2)": 66.8, "CCSD(T)": 65.8}, {"member": "InF3(C2H4)", "note": "It's within the check.", "ωB97M-V": 72.5, "PBE0-D3(BJ)": 71.0, "r²SCAN-D4": 75.0, "ωB97M(2)": 72.7, "CCSD(T)": 71.2}], "agreement": {"margin": 4.0, "all methods": {"on_each_member's_sign": {"agree": 4, "disagree": 0}, "on_each_pair's_order": {"agree": 3, "disagree": 0, "too_close_to_tell": 3}}, "PBE0-D3(BJ) against ωB97M-V": {"on_each_member's_sign": {"agree": 4, "disagree": 0}, "on_each_pair's_order": {"agree": 3, "disagree": 0, "too_close_to_tell": 3}, "mean_difference": -0.4, "mean_absolute_difference_as_percent_of_the_mean_size": 1.9, "mean_absolute_difference_in_changes_between_members_as_percent_of_their_mean_size": 4.9}, "r²SCAN-D4 against ωB97M-V": {"on_each_member's_sign": {"agree": 4, "disagree": 0}, "on_each_pair's_order": {"agree": 3, "disagree": 0, "too_close_to_tell": 3}, "mean_difference": 3.25, "mean_absolute_difference_as_percent_of_the_mean_size": 5.9, "mean_absolute_difference_in_changes_between_members_as_percent_of_their_mean_size": 6.9}, "ωB97M(2) against ωB97M-V": {"on_each_member's_sign": {"agree": 4, "disagree": 0}, "on_each_pair's_order": {"agree": 4, "disagree": 0, "too_close_to_tell": 2}, "mean_difference": -1.45, "mean_absolute_difference_as_percent_of_the_mean_size": 2.8, "mean_absolute_difference_in_changes_between_members_as_percent_of_their_mean_size": 5.9}, "CCSD(T) against ωB97M-V": {"on_each_member's_sign": {"agree": 4, "disagree": 0}, "on_each_pair's_order": {"agree": 4, "disagree": 0, "too_close_to_tell": 2}, "mean_difference": -3.18, "mean_absolute_difference_as_percent_of_the_mean_size": 5.7, "mean_absolute_difference_in_changes_between_members_as_percent_of_their_mean_size": 9.7}}}]}